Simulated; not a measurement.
{"formula": "Zr3TiC2Se2", "space_group": "P3m1", "property": "electric field gradients and quadrupole couplings", "method": {"name": "r²SCAN", "program": "dft", "known_error": "In our tests on 74 crystals, 83 quadrupole couplings of various elements lay typically 10% from the measured ones, and within 25% four times in five, though small ones can be far off."}, "notes": ["The gradients are for atoms at rest. Vzz is the tensor's principal value of largest size. A coupling is the size of eQVzz/h, for the isotope's tabulated quadrupole moment Q (Stone, IAEA, INDC(NDS)-0833, 2021). A site's number counts its element's sites in the structure's order."], "structure": {"cell": {"a": 3.434, "c": 12.335}, "sites": [["Zr", "1a", 0, 0, 0], ["Zr", "1a", 0, 0, 0.3173], ["Zr", "1b", "1/3", "2/3", 0.515], ["Ti", "1b", "1/3", "2/3", 0.8174], ["C", "1c", "2/3", "1/3", 0.416], ["C", "1c", "2/3", "1/3", 0.9013], ["Se", "1a", 0, 0, 0.6732], ["Se", "1b", "1/3", "2/3", 0.159]], "relaxed_in": "r²SCAN", "starting_structure": "a calculated one from the Open Quantum Materials Database"}, "values": {"sites": {"Zr1": {"Vzz_1e21_V_per_m2": 2.29, "asymmetry": 0.0, "isotope": "91Zr", "quadrupole_coupling_size_MHz": 9.73, "highest_NQR_line_MHz": 2.92}, "Zr2": {"Vzz_1e21_V_per_m2": 1.61, "asymmetry": 0.0, "isotope": "91Zr", "quadrupole_coupling_size_MHz": 6.85, "highest_NQR_line_MHz": 2.05}, "Zr3": {"Vzz_1e21_V_per_m2": 1.46, "asymmetry": 0.0, "isotope": "91Zr", "quadrupole_coupling_size_MHz": 6.19, "highest_NQR_line_MHz": 1.86}, "Ti": {"Vzz_1e21_V_per_m2": 0.72, "asymmetry": 0.0, "Vzz_axis": "along c", "isotope": "49Ti", "quadrupole_coupling_size_MHz": 4.33, "highest_NQR_line_MHz": 0.927}, "C1": {"Vzz_1e21_V_per_m2": 0.38, "asymmetry": 0.0}, "C2": {"Vzz_1e21_V_per_m2": 0.3, "asymmetry": 0.0}, "Se1": {"Vzz_1e21_V_per_m2": 5.55, "asymmetry": 0.0}, "Se2": {"Vzz_1e21_V_per_m2": 8.0, "asymmetry": 0.0}}}, "ground_state": {"method": "r²SCAN", "program": "dft", "energy_above_hull_meV_per_atom": 20, "magnetic_order": "none"}, "notes_on_the_results": {"notes": ["At Zr1, Zr2, Zr3, C1, C2, Se1 and Se2, a coarser mesh of k-points may change the gradient by up to a quarter, or by 0.04 × 10²¹ V/m² where it is small."]}, "run_times": {"this_property": ["r²SCAN single point with electric field gradients, 2 runs (8 atoms): 17 s (1,800 k-points) and 33 s (3,888 k-points) on 16 vCPUs (AMD EPYC)."]}}